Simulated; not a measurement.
{"formula": "LaRh2GeSi", "space_group": "I4mm", "property": "electric field gradients and quadrupole couplings", "method": {"name": "r²SCAN", "program": "dft", "known_error": "In our tests on 74 crystals, 83 quadrupole couplings of various elements lay typically 10% from the measured ones, and within 25% four times in five, though small ones can be far off."}, "notes": ["The gradients are for atoms at rest. Vzz is the tensor's principal value of largest size. A coupling is the size of eQVzz/h, for the isotope's tabulated quadrupole moment Q (Stone, IAEA, INDC(NDS)-0833, 2021)."], "caution": "Some of these results are doubtful; see the notes after them.", "values": {"sites": {"La": {"Vzz_1e21_V_per_m2": -6.31, "asymmetry": 0.0, "Vzz_axis": "along c", "isotope": "139La", "quadrupole_coupling_size_MHz": 31.5, "highest_NQR_line_MHz": 6.74}, "Rh": {"Vzz_1e21_V_per_m2": -3.23, "asymmetry": 0.41}, "Ge": {"Vzz_1e21_V_per_m2": 4.43, "asymmetry": 0.0, "isotope": "73Ge", "quadrupole_coupling_size_MHz": 21.0, "highest_NQR_line_MHz": 3.5}, "Si": {"Vzz_1e21_V_per_m2": 2.83, "asymmetry": 0.0}}}, "structure": {"cell": {"a": 4.153, "c": 10.524}, "sites": [["La", "2a", 0, 0, 0], ["Rh", "4b", 0, 0.5, 0.2443], ["Ge", "2a", 0, 0, 0.3742], ["Si", "2a", 0, 0, 0.6335]], "relaxed_in": "r²SCAN", "starting_structure": "a calculated one from the Open Quantum Materials Database"}, "ground_state": {"method": "r²SCAN", "program": "dft", "energy_above_hull_meV_per_atom": 0, "magnetic_order": "none"}, "notes_on_the_results": {"notes": ["At Rh, Ge and Si, a coarser mesh of k-points may change the gradient by up to a quarter, or by 0.04 × 10²¹ V/m² where it is small."]}, "run_times": {"this_property": ["r²SCAN single point with electric field gradients, 2 runs (5 atoms): 16 s (2,025 k-points) and 44 s (4,608 k-points) on 4 vCPUs (AMD EPYC)."]}}